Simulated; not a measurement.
{"formula": "TiAgAu4", "space_group": "Pmmm", "property": "relaxed structure and formation energy", "method": {"name": "r²SCAN", "program": "our DFT code", "known_error": "On alloys and other crystals with few anions or none in our tests, it missed measured formation enthalpies by 0.05 eV per atom and volumes by 1.5% on average. Its competing phases and elements may have used any of our builds. Put on one zero, their energies agreed within 0.13 meV per atom in nine of ten, but about one magnetic run in fifty ended in another state."}, "notes": ["A learned potential took the relaxation's first steps, and DFT finished it. No distortion of lower symmetry was looked for, except any that an order of spins or orbitals brings, so the crystal may be unstable against one.", "The values with spin–orbit coupling rest on a further run, with no atom moved and the spins started along c. All the others leave it out. In our tests on six compounds, our DFT code and VASP differed by 0.01 eV per atom on average in the coupling's effect on the formation energy.", "The hull is built from a list of measured and predicted phases of these elements, in the same method. Most of those were relaxed by a learned potential and then loosely by DFT, which in a few left the potential's cell as it was.", "In our tests the cohesive energies of 22 transition metals missed by 0.4 eV per atom on average, and a compound carries its elements' errors in proportion.", "The states at the Fermi level are averaged over about 0.1 eV.", "A label such as Au1 counts that element's sites, in the structure's order.", "The formation energy is relative to ω-Ti (lower in r²SCAN than its usual form), fcc Ag and fcc Au.", "Our list of phases has no other structure of this formula, so none was compared.", "r²SCAN can give a metal moments that are too large, or that the real one lacks, and can choose the wrong order."], "caution": "Some of these results are doubtful; see the notes after them.", "values": {"formation_energy_eV_per_atom": -0.225, "energy_above_hull_meV_per_atom": 53, "cohesive_energy_eV_per_atom": 3.77, "band_gap_eV": 0.0, "states_at_fermi_level_per_eV_per_atom": 0.5, "unenhanced_sommerfeld_coefficient_mJ_per_K2_per_mol_of_atoms": 1.18, "density_g_per_cm3": 15.13, "volume_Å3_per_atom": 17.26, "magnetic_order": "ferromagnetic", "kind_of_order_is_decided_in_this_method": false, "net_moment_μB_per_formula_unit": 0.93, "formation_energy_with_spin_orbit_eV_per_atom": -0.237, "band_gap_with_spin_orbit_eV": 0.0, "states_at_fermi_level_with_spin_orbit_per_eV_per_atom": 0.5, "dimensions_of_bonding": 3, "is_polar": false, "nearest_neighbours_Å": {"Ti–Au": 2.82, "Au–Au": 2.84, "Ag–Au": 2.88}, "neighbours": {"Ti": "10 Au (8 at 2.82 and 2 at 2.93 Å) and 2 Ti at 3.04 Å [cuboctahedron]", "Ag": "10 Au (8 at 2.88 and 2 at 3.04 Å) and 2 Ag at 3.04 Å [cuboctahedron]", "Au1": "7 Au (4 at 2.87 and 3 at 3.04 Å), 4 Ag at 2.88 Å and 1 Ti at 2.93 Å [cuboctahedron]", "Au2": "4 Ti at 2.82 Å, 7 Au (1 at 2.84, 4 at 2.87 and 2 at 3.04 Å) and 1 Ag at 3.04 Å [cuboctahedron]"}, "lowest_mixture_of_other_formulas": [{"formula": "TiAu2", "space_group": "Cmcm", "share_of_atoms": 0.5, "formation_energy_eV_per_atom": -0.489, "structure_is_from": "our own calculations"}, {"formula": "Ag2Au3", "space_group": "P4/m", "share_of_atoms": 0.278, "formation_energy_eV_per_atom": -0.071, "structure_is_from": "OQMD"}, {"formula": "AgAu3", "space_group": "Pm-3m", "share_of_atoms": 0.222, "formation_energy_eV_per_atom": -0.06, "structure_is_from": "the Materials Project"}], "energy_above_that_mixture_meV_per_atom": 53}, "structure": {"cell": {"a": 3.044, "b": 3.818, "c": 8.908}, "sites": [["Ti", "1a", 0, 0, 0], ["Ag", "1h", 0.5, 0.5, 0.5], ["Au", "2q", 0, 0, 0.3295], ["Au", "2t", 0.5, 0.5, 0.1592]], "relaxed_in": "r²SCAN", "before_relaxation": {"source": "a calculated one from the Alexandria database", "space_group": "P4/mmm", "cell": {"a": 3.421, "c": 9.109}, "sites": [["Ti", "1a", 0, 0, 0], ["Ag", "1d", 0.5, 0.5, 0.5], ["Au", "2g", 0, 0, 0.3288], ["Au", "2h", 0.5, 0.5, 0.1579]]}}, "notes_on_the_results": {"notes": ["The crystal's relaxation began in space group P4/mmm with 6 atoms in the primitive cell, and didn't keep that symmetry.", "The magnetic order is undecided, since the lowest states are too close to rank with confidence."]}, "run_times": {"relaxation_and_ground_state": ["The learned potential PET-MAD, first guess at the structure, which DFT may not use (6 atoms): 12 s on 4 vCPUs (AMD EPYC).", "Our DFT code, r²SCAN single point, 11 runs: from 8 s (6 atoms, 100 k-points, spin-polarised) to 34 s (12 atoms, 192 k-points, spin-polarised, light settings) on 4 vCPUs, summing to 3.6 min.", "Our DFT code, r²SCAN single point, 7 runs (spin-polarised): from 10 s (12 atoms, 256 k-points, light settings) to 39 s (24 atoms, 200 k-points) on 16 vCPUs (AMD EPYC), summing to 2.5 min.", "Our DFT code, r²SCAN relaxation, 8 runs (spin-polarised): from 10 s (6 atoms, 384 k-points, 6 steps) to 92 s (24 atoms, 200 k-points, 5 steps) on 16 vCPUs (AMD EPYC), summing to 5.3 min.", "Our DFT code, r²SCAN single point (12 atoms, 192 k-points, spin-polarised, light settings): 44 s on 4 vCPUs (Intel Xeon).", "Our DFT code, r²SCAN single point with band energies (6 atoms, 880 k-points, bands at 350 k-points, spin-polarised): 15 s on 16 vCPUs (AMD EPYC).", "Our DFT code, r²SCAN single point with density of states (6 atoms, 216 k-points, 1,728-point k-mesh for the density of states, spin-polarised): 12 s on 16 vCPUs (AMD EPYC).", "Our DFT code, r²SCAN+SOC single point with density of states (6 atoms, 216 k-points, 1,728-point k-mesh for the density of states): 25 s on 16 vCPUs (AMD EPYC).", "Together these used 2.6 vCPU-hours."]}}